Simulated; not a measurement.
{"formula": "Ba3P2O", "space_group": "Pbam", "property": "surface energy and band edges", "of": {"face": "(0 1 0)", "termination": "Ba, with O at 0.31 Å beneath it as cut"}, "method": {"name": "r²SCAN+rVV10 on a slab, with HSE06 for the band edges that are marked so", "program": "dft", "known_error": "In our tests on ten faces, ionisation energies were on average 0.4 eV off in HSE06 and 0.8 in r²SCAN, and up to 1.1 and 1.7 too low (MgO), and seven faces' affinities 0.3 and 0.4 eV off on average, and up to 0.9 and 1.2; the surface energy is untested."}, "notes": ["The band edges are the crystal's own, and leave out the face's states in the gap.", "The cut isn't flat, but goes round some atoms.", "The cut breaks 14.2 Ba–P (3.27 to 3.55 Å) and 7.1 Ba–O (3.21 to 3.22 Å) bonds per nm², for the two new faces together.", "The slab is bare and stoichiometric. A learned potential (PET-OMat) chose its cut and starting positions, from which r²SCAN+rVV10 relaxed it, with its middle held. A reconstruction may have been missed."], "caution": "Some of these results are doubtful; see the notes after them.", "structure": {"cell": {"a": 11.266, "b": 11.322, "c": 5}, "sites": [["Ba", "4g", 0.016, 0.1792, 0], ["Ba", "4g", 0.179, 0.505, 0], ["Ba", "4h", 0.2308, 0.756, 0.5], ["P", "4h", 0.0157, 0.4023, 0.5], ["P", "4h", 0.0985, 1.0133, 0.5], ["O", "4g", 0.2461, 0.2287, 0]], "relaxed_in": "r²SCAN+rVV10", "starting_structure": "a guess, made by putting other elements into another crystal's structure, and relaxing or resizing it with learned potentials", "slab": {"atoms": 48, "thickness_A": 22.6, "surface_cell": {"a": 5.0, "b": 11.27, "gamma": 90.0}}}, "values": {"surface_energy_J_per_m2": 0.69, "ionisation_energy_eV": 1.42, "electron_affinity_eV": 0.71, "ionisation_energy_hse06_eV": 1.48, "electron_affinity_hse06_eV": 0.43, "gap_at_face_eV": 0.19, "empty_surface_states_below_conduction_bottom_eV": 0.53, "tensile_surface_stress_averaged_over_directions_N_per_m": 1.0, "outer_atoms_move_out_from_slab_middle_A": {"Ba": -0.03}}, "ground_state": {"method": "r²SCAN+rVV10", "program": "dft", "energy_above_hull_meV_per_atom": 0, "magnetic_order": "none"}, "notes_on_the_results": {"notes": ["Those differ slightly, which adds to the error of any difference between the runs, and can by itself fail a check.", "The ionisation energy lies outside the usual range, so it may be wrong.", "The lowest of the face's empty states lies only 1.24 eV under the vacuum level, and so may reach well outside the face.", "The surface stress isn't converged with thickness: a thinner slab gives 0.7 N/m.", "The remaining notes are on the crystal's structure and ground state.", "At its size, the gap in r²SCAN+rVV10 is typically 20 to 40% too narrow, by our tests, and can be under half the real one."]}, "run_times": {"this_property": ["The learned potential PET-OMat, first guess at the structure, which DFT may not use (24 atoms): 10 s on 4 vCPUs (AMD EPYC).", "The learned potential PET-OMat, screening and relaxations of candidate slabs, 3 runs (at most 128 atoms): from 56 s (1 face) to 6.2 min (13 faces) on 16 vCPUs (AMD EPYC), summing to 9.3 min.", "r²SCAN+rVV10 relaxation in a fixed cell, 6 runs (cell with vacuum): from 29 s (24 atoms, 10 k-points, 10 steps) to 2.5 min (48 atoms, 32 k-points, 7 steps) on 16 vCPUs (AMD EPYC), summing to 7.5 min.", "r²SCAN+rVV10 single point, 23 runs: from 8 s (24 atoms, 54 k-points) to 14 min (144 atoms, 24 k-points, cell with vacuum) on 16 vCPUs, summing to 44 min.", "r²SCAN+rVV10 single point (24 atoms, 8 k-points, cell with vacuum): 32 s on 4 vCPUs (AMD EPYC).", "r²SCAN+rVV10 single point with band energies, 4 runs: from 9 s (24 atoms, 32 k-points, bands at 1 k-point) to 2.5 min (72 atoms, 12 k-points, bands at 18 k-points, cell with vacuum) on 16 vCPUs, summing to 6.2 min.", "HSE06 single point (24 atoms, 45 k-points): 31 s on 32 vCPUs (AMD EPYC).", "HSE06 single point, 2 runs (8 k-points, cell with vacuum): 65 s (24 atoms) and 3.2 min (48 atoms) on 16 vCPUs (AMD EPYC).", "r²SCAN+rVV10 relaxation in a fixed cell (24 atoms, 32 k-points, cell with vacuum, 4 steps): 5.0 min on 16 vCPUs (AMD EPYC).", "r²SCAN+rVV10 single point (24 atoms, 55 k-points, cell with vacuum): 86 s on 16 vCPUs (AMD EPYC).", "r²SCAN+rVV10 single point (24 atoms, 8 k-points, cell with vacuum): 2.8 min on 4 vCPUs (Intel Xeon).", "HSE06 single point (24 atoms, 8 k-points, cell with vacuum): 20 min on 16 vCPUs (Intel Xeon).", "Together these used 27 vCPU-hours.", "These runs were for 5 cuts of its faces together."]}}